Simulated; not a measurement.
{"formula": "TlSr2RuO6", "space_group": "C2/m", "property": "Mössbauer parameters", "of": {"nucleus": "99Ru"}, "method": {"name": "r²SCAN", "program": "dft", "known_error": "In our tests its isomer shifts missed 11 measured ones by 0.06 mm/s on average, of a range of 1.9."}, "notes": ["The parameters are for atoms at rest. Velocities are for the γ ray of 89.4 keV. The coupling is eQVzz, for the excited level's tabulated quadrupole moment Q of +231 mb (Stone, IAEA, INDC(NDS)-0833, 2021).", "The hyperfine field rests on the calculated magnetic order, leaves out its orbital and dipolar parts, which can be as large, and isn't given as a value. In our tests on two oxides, with parallel spins, it was 0.9 and 2.9 times the measured one.", "The isomer shift is against Ru metal, from the density at the nucleus by a straight line that is fitted to the measured shifts of 11 sites. Four of those are complex ions, which we calculated in salts of our own choice. We haven't compared this nucleus's calculated couplings with measured ones.", "Spin–orbit coupling is left out, which can move the gradients at and beside Tl. In our tests it moved some heavy elements' by next to nothing, and Bi's in Bi₂Se₃ by over half.", "The gradients are those of the magnetic state, whose order, uneven filling of the orbitals or slight distortion can give a site a gradient or an asymmetry that the structure's symmetry forbids.", "The gradient at Ru depends on how its open d shell is filled, which spin–orbit coupling, left out here, can change. In our tests on four salts of Fe with nearly degenerate d orbitals, the splittings were mostly 1.6 to 3 times too large.", "The remaining notes are on the crystal's structure and ground state.", "The magnetic orders were compared without spin–orbit coupling, which is strong on Ru, and can change which is lowest.", "r²SCAN can choose the wrong magnetic order, or give one to a crystal that really has none."], "caution": "The crystal's structure or ground state is in some doubt; see the notes after the results.", "values": {"sites": {"Ru": {"isomer_shift_mm_per_s": 0.04, "quadrupole_coupling_mm_per_s": -0.04, "Vzz_1e21_V_per_m2": -0.55, "asymmetry": 0.71, "Vzz_axis": "at 35° to its shortest bond (to O)", "contact_hyperfine_field_T": null}}}, "structure": {"cell": {"a": 9.894, "b": 5.728, "c": 5.855, "beta": 124.71}, "sites": [["Tl", "2a", 0, 0, 0], ["Sr", "4i", 0.2465, 0, 0.7347], ["Ru", "2d", 0, 0.5, 0.5], ["O", "4i", 0.2701, 0, 0.1796], ["O", "8j", 0.0526, 0.2622, 0.3228]], "relaxed_in": "r²SCAN", "starting_structure": "a calculated one, made by putting other elements into a structure from the Materials Project or the Crystallography Open Database and relaxing it with the learned potential PET-OMat"}, "ground_state": {"method": "r²SCAN", "program": "dft", "energy_above_hull_meV_per_atom": 16, "magnetic_order": "antiferromagnetic"}, "notes_on_the_results": {"notes": ["At Ru the calculation gives a contact hyperfine field of size 50.0 T.", "By Löwdin's projections, Ru's d orbitals hold 5.95 electrons, and dxy + dx²−y² − (dxz + dyz)/2 − dz² is +0.01, with z along the axis of Vzz. These counts move charge from anions to cations, so they compare only between sites with like neighbours, and to about 0.03 electron. A positive imbalance makes Vzz more positive, but uneven p orbitals, which aren't counted, often outweigh it.", "The remaining notes are on the crystal's structure and ground state.", "In its magnetic order, a distortion shifts atoms by up to 0.01 Å, which is averaged out in the structure that is given.", "Without a U, the gap in r²SCAN of a compound with moments on an open d shell can be several times too narrow."]}, "run_times": {"this_property": ["r²SCAN single point with electric field gradients (20 atoms, 150 k-points, spin-polarised): 88 s on 16 vCPUs (Intel Xeon).", "r²SCAN single point (20 atoms, 150 k-points, spin-polarised): 67 s on 16 vCPUs (Intel Xeon).", "Together these used 41 vCPU-minutes."]}}